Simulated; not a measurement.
{"formula": "Zr4CoSi", "space_group": "P4/mcc", "property": "Bader charges", "method": {"name": "r²SCAN, with Bader's analysis of the density", "program": "our DFT code", "known_error": "In our tests on over 100 crystals, our DFT code's and VASP's mean charges of an element differed by 0.01 e in the median, and by about 0.3 e at most, in perchlorates, where our DFT code's match a calculation with all the electrons."}, "notes": ["A Bader charge is not an oxidation state: in a salt it's usually smaller, and in an alloy it also counts how the atoms share the space.", "Our own script averages the atoms' charges, and gives any maximum of the density on a bond between two like atoms of a non-metal or metalloid to those atoms.", "Electrons between the atoms, as in an electride, count as an atom's unless the density has a maximum there.", "The remaining notes are on the crystal's structure and ground state.", "r²SCAN puts the magnetic metals Cr, Fe and Co too low in energy beside many of their compounds, so one that has been made can seem unstable, most of all where that element is among its competing phases.", "r²SCAN can give a metal moments that are too large, or that the real one lacks, and can choose the wrong order."], "caution": "The crystal's structure or ground state is in some doubt; see the notes after the results.", "values": {"mean_charges_e": {"Zr": 0.84, "Co": -1.71, "Si": -1.64}, "mean_basin_volumes_Å3": {"Zr": 18.2, "Co": 19.2, "Si": 22.0}}, "structure": {"cell": {"a": 6.517, "c": 5.36}, "sites": [["Zr", "8m", 0.1558, 0.3297, 0], ["Co", "2a", 0, 0, 0.25], ["Si", "2c", 0.5, 0.5, 0.25]], "relaxed_in": "r²SCAN", "starting_structure": "a calculated one from the Alexandria database"}, "ground_state": {"method": "r²SCAN", "program": "our DFT code", "energy_above_hull_meV_per_atom": 79, "magnetic_order": "ferrimagnetic", "kind_of_order_is_decided_in_this_method": false}, "notes_on_the_results": {"notes": ["The remaining notes are on the crystal's structure and ground state.", "The magnetic order is undecided, since the lowest states are too close to rank with confidence."]}, "run_times": {"this_property": ["Our DFT code, r²SCAN single point with Bader charges (12 atoms, 384 k-points, spin-polarised): 47 s on 16 vCPUs (AMD EPYC)."]}}